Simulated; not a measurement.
{"formula": "Ba7CuFe6F34", "space_group": "C2/m", "property": "band gap", "method": {"name": "HSE06, without phonons or spin–orbit coupling", "program": "dft", "known_error": "In our tests on 44 magnetic insulators of 3d metals, HSE06 missed the measured gap, mostly an edge of absorption, by 0.7 eV on average, and was usually too wide."}, "notes": ["Excitations within a partly filled d shell can absorb light far below this gap.", "Coordinates of k are in the reciprocal axes of the conventional cell.", "The remaining notes are on the crystal's structure and ground state.", "r²SCAN+U can choose the wrong magnetic order, or give one to a crystal that really has none."], "caution": "The crystal's structure or ground state is in some doubt; see the notes after the results.", "values": {"band_gap_eV": 4.52, "gap_type": "direct", "valence_top_at": "zone-boundary point k = (1, 0, −0.5)", "conduction_bottom_at": "zone-boundary point k = (1, 0, −0.5)", "least_direct_gap_eV": 4.52, "sizes_of_the_largest_moments_within_atomic_spheres_μB": {"Fe": 4.1, "Cu": 0.81, "F": 0.1}}, "structure": {"cell": {"a": 17.004, "b": 11.378, "c": 7.681, "beta": 101.55}, "sites": [["Ba", "2a", 0, 0, 0], ["Ba", "4i", 0.2642, 0, 0.1308], ["Ba", "8j", 0.1405, 0.299, 0.3004], ["Cu", "2d", 0, 0.5, 0.5], ["Fe", "4i", 0.1743, 0, 0.5417], ["Fe", "8j", 0.1097, 0.2438, 0.8007], ["F", "4i", 0.1131, 0, 0.3033], ["F", "4i", 0.2541, 0, 0.7612], ["F", "4i", 0.441, 0, 0.6781], ["F", "8j", -0.0002, 0.2051, 0.2012], ["F", "8j", 0.0848, 0.3631, 0.6136], ["F", "8j", 0.1086, 0.1237, 0.612], ["F", "8j", 0.1196, 0.3688, 0.9706], ["F", "8j", 0.134, 0.1305, 0.9962], ["F", "8j", 0.222, 0.2603, 0.8045], ["F", "8j", 0.2392, 0.1182, 0.4547]], "relaxed_in": "r²SCAN+U (U = 2.5 eV on Fe)", "starting_structure": "a measured one from the Crystallography Open Database"}, "ground_state": {"method": "r²SCAN+U", "program": "dft", "energy_above_hull_meV_per_atom": 0, "band_gap_eV": 1.64, "magnetic_order": "ferrimagnetic", "kind_of_order_is_decided_in_this_method": false}, "notes_on_the_results": {"notes": ["Both edges belong to the majority spin.", "The valence bands are as high at the zone-boundary point k = (0, 0, 0.5), to within 0.01 eV.", "The conduction bands are as low at the zone-boundary point k = (1, 0, 0), to within 0.01 eV.", "The remaining notes are on the crystal's structure and ground state.", "The magnetic order is undecided, since the lowest states are too close to rank with confidence."]}, "run_times": {"this_property": ["HSE06 single point with band energies (48 atoms, 12 k-points, bands at 3 k-points, spin-polarised): 1.7 min on 32 vCPUs (AMD EPYC)."]}}